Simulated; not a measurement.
{"formula": "Cd3ZnS4", "space_group": "P-43m", "property": "Bader charges", "method": {"name": "r²SCAN, with Bader's analysis of the density", "program": "our DFT code", "known_error": "In our tests on over 100 crystals, our DFT code's and VASP's mean charges of an element differed by 0.01 e in the median, and by about 0.3 e at most, in perchlorates, where our DFT code's match a calculation with all the electrons."}, "notes": ["A Bader charge is not an oxidation state: in a salt it's usually smaller, and in an alloy it also counts how the atoms share the space.", "Our own script averages the atoms' charges, and gives any maximum of the density on a bond between two like atoms of a non-metal or metalloid to those atoms.", "The remaining notes are on the crystal's structure and ground state.", "The gap in r²SCAN is typically 20 to 30% too narrow, by our tests."], "values": {"mean_charges_e": {"Cd": 0.93, "Zn": 0.98, "S": -0.94}, "mean_basin_volumes_Å3": {"Cd": 20.5, "Zn": 13.7, "S": 28.8}}, "structure": {"cell": {"a": 5.753}, "sites": [["Cd", "3c", 0, 0.5, 0.5], ["Zn", "1a", 0, 0, 0], ["S", "4e", 0.2365, 0.2365, 0.2365]], "relaxed_in": "r²SCAN", "starting_structure": "a calculated one from the Materials Project"}, "ground_state": {"method": "r²SCAN", "program": "our DFT code", "energy_above_hull_meV_per_atom": 13, "magnetic_order": "none"}, "run_times": {"this_property": ["Our DFT code, r²SCAN single point with Bader charges (8 atoms, 256 k-points): 6 s on 4 vCPUs (AMD EPYC)."]}}